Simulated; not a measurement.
{"formula": "GeAs2Te4", "space_group": "R-3m", "property": "point defect", "of": {"defect": "Te vacancy", "site": ["Te", "6c", 0, 0, 0.1295]}, "method": {"name": "r²SCAN+rVV10 supercell at one k-point, searched from several starting structures in PBEsol, corrected for its size, and set against HSE06's band edges", "program": "VASP 6.6.1, with our DFT code for the band edges and the permittivity, and pydefect 0.10.1 for the correction", "known_error": "Seven anion vacancies' levels were 0.6 eV from measured ones on average; formation energies were 0.5 eV off for Schottky and Frenkel pairs, nearly all in halides, and a like calculation of neutral oxygen vacancies was 0.8 eV off."}, "notes": ["The remaining notes are on the crystal's structure and ground state.", "The ground state's two gaps alone don't show whether spin–orbit coupling has inverted the bands.", "With spin–orbit coupling a gap in r²SCAN+rVV10 is usually too narrow, unless the bands are inverted, so it needn't be nearer the real one than the gap without."], "caution": "Some of these results are doubtful; see the notes after them.", "values": {"host_band_gap_eV": 0.45, "stable_charges": [2, 0], "further_charges_may_be_stable": true, "transition_levels": [{"charges": "+2/0", "above_valence_band_eV": 0.27, "below_conduction_band_eV": 0.17}], "formation_energy_with_fermi_level_at_valence_band_top_eV": {"+2": 0.96, "+1": 1.3, "0": 1.51}, "formation_energy_with_fermi_level_in_mid_gap_eV": 1.41, "growth_for_these_energies": {"favours_the_defect": "most", "chemical_potentials_from_elements_at_0_K_eV": {"Te": 0.0}, "in_equilibrium_with": ["the phases into which the crystal would decompose, in its place", "solid GeAs₂ from the Materials Project"]}, "capture_of_a_carrier": {"charge_before": 1, "captures": "electron", "zero_phonon_line_eV": 0.24, "relaxation_energy_eV": 0.14, "mean_phonon_energy_meV": 15, "huang_rhys_factor": null, "classical_barrier_to_nonradiative_capture_eV": 0.02, "emission_peak_if_radiative_eV": null, "emission_width_at_300_K_eV": null}}, "structure": {"cell": {"a": 4.094, "c": 39.769}, "sites": [["Ge", "3a", 0, 0, 0], ["As", "6c", 0, 0, 0.4237], ["Te", "6c", 0, 0, 0.1295], ["Te", "6c", 0, 0, 0.2896]], "relaxed_in": "r²SCAN+rVV10", "starting_structure": "a calculated one from the Materials Project"}, "ground_state": {"method": "r²SCAN+rVV10", "program": "our DFT code", "energy_above_hull_meV_per_atom": 22, "magnetic_order": "none"}, "notes_on_the_results": {"notes": ["Charges from +2 to 0 were calculated, in a supercell of 49 atoms whose images lie 10.8 Å apart. There, at one mean-value k-point, away from Γ, VASP relaxed eight defect structures with PBEsol, and then, with r²SCAN+rVV10, the best at each charge that the defect held. A relaxation stops, often at its first step in the second functional, once it is predicted to gain under 4 meV more in the first or 8 meV in the second, and that gain is counted. One that runs out of steps may have up to 50 meV left. The size correction (after Kumagai and Oba) uses a static permittivity taken as 78 to over 200 by axis. In our DFT code's perturbation theory with r²SCAN a polar vibration is imaginary, at 68i cm⁻¹, perhaps only for want of k-points, and that vibration is taken as real and very soft. That functional gives this crystal a direct gap of only 0.49 eV, so the permittivity is a rough one, from a coarse k-mesh that avoids the points of high symmetry. Of two sites it is on the one that is lowest at a charge of +2, by 0.29 eV in PBEsol. Its other charges were started only there, and on another site its levels may differ.", "Aligned by the mean electrostatic potential, HSE06's valence-band top lies 0.09 eV below r²SCAN+rVV10's, and its conduction-band bottom 0.11 eV above r²SCAN+rVV10's, whose gap is 0.25 eV with the supercell's settings. These values leave out spin–orbit coupling, which narrows the ground state's gap by 0.15 eV. Unless it is said below, a deep level stays put while those edges move, so its depth changes by that edge's shift.", "The level (+2/0) takes more than one electron at once, but there the charge +1 lies 0.07 eV higher, so near that a negative U isn't shown.", "At a charge of +2, its 3 nearest As (at first 2.83 Å away) move about 0.25 Å outwards. At a charge of 0, its 3 nearest As (at first 2.83 Å away) move by up to 0.3 Å outwards and 0.3 Å inwards.", "These energies put the crystal 22 meV per atom above its competing phases of other formulas, which is within the functional's error, so it is taken as level with them, which narrows the chemical potentials' range or fixes them.", "At a charge of +1 the defect can capture an electron from the conduction-band bottom, which frees 0.24 eV. The atoms then move, by 7.8 amu^½ Å in mass-weighted distance, and give 0.14 eV to phonons, so the emission peaks at 0.10 eV. By the forces that set off that motion, the phonons' mean energy is 15 meV, and so the Huang–Rhys factor is 9.4. That makes the band 0.11 eV wide at half its height in the cold, and 0.21 eV at 300 K. The two states' parabolas cross 0.02 eV up, which is the classical barrier to capture without light. Any error in HSE06's gap passes into these energies. This capture is at the level (+1/0), 0.21 eV above the valence-band top and 0.24 eV below the conduction-band bottom. That isn't among the levels above, since the state at a charge of +1 misses being stable by 0.07 eV where it comes nearest. In that state, with one unpaired electron, its 3 nearest As (at first 2.83 Å away) move by up to 0.3 Å outwards. Stiff modes rule the phonons' mean energy, and far softer ones the atoms' motion, so that Huang–Rhys factor can't be trusted. By these energies so much of what the capture frees goes to phonons that it would hardly give light, so its peak and width are only for information. In our tests in GaN, this method's emission peaks were 0.15 to 0.9 eV too low.", "No run was made at a negative charge, since the search stops where PBEsol shows no level of the defect's own for more electrons, so such a state isn't ruled out. That near the valence-band top, and at so high a charge, (+2/0) may not lie in the gap at all, given the error of the correction for the cell's size.", "The remaining notes are on the crystal's structure and ground state.", "In r²SCAN+rVV10, a gap as narrow as this crystal's is often half the real one, or less."]}, "run_times": {"this_property": ["Our DFT code, r²SCAN single point, 2 runs (7 atoms): 7 s (64 k-points) and 8 s (256 k-points) on 4 vCPUs (AMD EPYC).", "Our DFT code, r²SCAN single point with band energies, 6 runs (7 atoms): from 8 s (128 k-points, bands at 11 k-points) to 15 s (128 k-points, bands at 90 k-points) on 4 vCPUs, summing to 61 s.", "Our DFT code, HSE06 single point with band energies, 3 runs (7 atoms, 100 k-points): from 32 min (bands at 11 k-points) to 41 min (bands at 12 k-points) on 16 vCPUs (AMD EPYC), summing to 1.8 h.", "Our DFT code, r²SCAN DFPT permittivity and Born charges with their ground state (7 atoms, 49 k-points): 4.8 min on 4 vCPUs (AMD EPYC).", "Our DFT code, r²SCAN DFPT Γ-point phonons with their ground state (7 atoms, 49 k-points): 11 min on 4 vCPUs (AMD EPYC).", "pydefect, finite-size charge corrections, 8 runs: 2 s each on 4 vCPUs, summing to 16 s.", "Its runs, timed or not, include those on the perfect crystal, and any on an element, but not those behind its hull of competing phases."]}}